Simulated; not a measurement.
{"material": "amorphous SiO₂/largely crystalline HfO₂ with an oxide layer of Pm, at 3.6×10¹⁴ cations/cm²", "family": "thinner and thicker dipole layers between amorphous silica and largely crystalline hafnia", "design": {"dopant": "Pm", "codopant": null, "share": 50, "cations": 4}, "added_cations_1e14_per_cm2": {"Pm": 3.63}, "method": "Learned potentials made this structure. NEP89 quenched the two films, and PET-MAD relaxed them, and then, with every mass set to 25 u, melted the middle of the stack at 5000 K, held it at 3200 K for 4.5 ps, cooled it to 1400 K in 9 ps and then to 100 K, and relaxed it. r²SCAN in our DFT code at 500 eV (PAW, Γ point, dipole correction) then relaxed it for up to 12 steps, towards 0.12 eV/Å. Atoms tagged 0 stayed where the potentials put them, and those tagged 2 moved as one body. The undoped stacks' and crystalline oxides' values were calculated beforehand in our DFT code, with the same PAW files. A threshold shift is the vacuum step of a blank, which is the same stack with a layer of HfO₂, less this stack's. The learned potential is poor for open 4f shells, so it melted La in place of Pm, and only the DFT relaxation tells the two apart. There Pm is trivalent, with its 4f electrons held in the core, so their levels are left out of the gap. The blank's layer has as many cations as this one. What HSE06 adds to the blank is taken from a blank with eight. No cell was tested for whether bonds still join the silica to the hafnia.", "check_against_measurements": "At this dose the method failed its check. With La, Al and Y, mean shifts from the blank were 0.165 V off, where predicting no shift gives 0.166, though the three came out in the measured order. From the stack with no layer, which wasn't the check's zero, they were 0.05 V off. The measured values were interpolated or scaled from other doses, and the other elements and quantities are unchecked at this one. No measured shift was compared for Pm.", "limits": "There is no silicon channel, gate metal or fixed charge, and the layer was put at the interface by hand. The potentials have no explicit long-range electrostatics. PET-MAD's energies favour large dipoles more than r²SCAN's do, so it probably exaggerates differences between layers. The slab's free faces can set its gap. The melt's height is fixed by an assumed volume for each oxide, which the added thickness mostly repeats.", "note": "This is one small glass. Its step scatters from glass to glass by 0.6 to 1.2 V, depending on the layer, so only the mean of many is a prediction. A state's shares are as our DFT code divides it among the atoms, and another division would give other shares.", "caution": "Some of these results are doubtful; see the notes after them.", "zero_of_the_shifts": "The blank only adds HfO₂ to HfO₂, which should shift nothing, yet its vacuum step lies 0.21 ± 0.05 V from that of the stack with no layer, for an unknown cause. So the zero of these shifts is unsure by about that much, and those from the blank were mostly more negative than the measured ones.", "threshold_shift_of_all_cells_V": {"mean": -0.421, "standard_error": 0.082, "cells": 128, "mean_from_the_stack_with_no_layer": -0.207}, "r2SCAN": {"vacuum_step_hafnia_less_silica_eV": 0.144, "slab_gap_eV": 3.923, "highest_filled_state_shares": {"Si": 0.0, "O": 0.95, "Hf": 0.04, "Pm": 0.0}, "lowest_empty_state_shares": {"Si": 0.15, "O": 0.64, "Hf": 0.03, "Pm": 0.18}, "threshold_shift_V": -1.951, "largest_force_left_eV_per_angstrom": 0.499, "dopants": {"Pm": {"effective_coordination_number": 4.49, "oxygen_bond_angstrom": 2.323, "share_of_its_oxygens_on_Si": 0.71, "share_of_its_oxygens_on_Hf": 0.43}}, "Si_O_Si_bridges": 42, "oxygens_on_one_Si": 12, "O_O_bonds": 0}, "structure_from_the_learned_potentials": {"cell_angstrom": [10.5, 10.5, 28.0], "elements": "Si O O Si O O Si O O O O O O O O O O O Si Si O Si O O O O Si Si O O Si O O Si Si O Si O Si Si O O O O Si Si O O O O O O O Si Si O O O Si Si Si O O Si O O O Si O O O Si O Hf Hf O Hf O O O Hf O O Hf O O O O O O Hf Hf Hf O O O O Hf O Hf Hf O O Hf Hf O O Hf O Hf Hf O Hf O Hf O Hf O O O O O Hf O O Hf O O O Hf O O O O O O O O O O O Hf O Hf Pm Pm Pm O O O O Pm O O", "tags": "1101100101110010011011110110010001000101000001111001001000110110100010101112221221122122211212112222111212211222211211112211221211212112212211121111111111", "positions_angstrom": [[2.809, 9.382, 11.033], [3.466, 6.732, 9.759], [6.627, 9.704, 5.422], [9.629, 1.303, 10.691], [9.014, 6.59, 14.815], [6.718, 4.893, 7.615], [4.509, 2.993, 8.328], [5.856, 2.934, 9.229], [7.6, 8.615, 7.713], [10.36, 0.576, 11.94], [5.37, 6.054, 11.451], [6.801, 9.704, 10.096], [5.556, 5.339, 5.278], [1.045, 4.351, 5.939], [3.888, 9.884, 9.929], [8.348, 3.036, 8.279], [1.243, 9.675, 5.552], [7.386, 4.672, 10.257], [1.313, 5.368, 12.028], [0.204, 8.68, 6.329], [3.529, 8.161, 11.819], [7.002, 0.108, 11.465], [2.536, 0.103, 12.096], [1.351, 9.038, 10.373], [4.457, 6.346, 7.398], [8.052, 1.262, 10.922], [3.87, 6.652, 11.322], [7.862, 9.688, 6.498], [9.864, 2.401, 6.242], [1.086, 4.842, 10.474], [4.021, 10.445, 8.438], [7.293, 3.114, 5.83], [2.915, 6.08, 5.305], [1.016, 3.304, 9.924], [3.371, 5.82, 8.46], [4.822, 3.277, 6.749], [7.117, 3.914, 8.859], [9.205, 8.612, 9.969], [1.555, 5.878, 6.194], [6.94, 6.098, 10.967], [3.652, 4.265, 8.878], [3.831, 10.454, 5.318], [1.917, 5.953, 7.776], [3.85, 1.557, 8.528], [6.113, 4.17, 6.277], [1.125, 0.348, 12.903], [7.035, 7.148, 9.754], [0.332, 6.577, 12.333], [5.665, 0.829, 11.963], [1.891, 1.73, 6.171], [5.171, 9.845, 7.456], [2.169, 2.439, 10.602], [8.015, 0.734, 6.987], [0.844, 2.901, 6.675], [9.448, 5.825, 16.147], [9.223, 9.119, 5.82], [2.683, 10.059, 7.602], [0.941, 3.118, 8.289], [0.06, 9.379, 9.436], [7.662, 8.562, 9.344], [2.395, 0.167, 6.116], [2.945, 5.604, 12.121], [7.639, 9.801, 12.711], [8.362, 2.306, 6.808], [10.178, 0.459, 9.409], [4.749, 7.971, 5.399], [0.517, 7.113, 5.937], [4.431, 6.442, 5.784], [7.885, 6.313, 12.218], [0.293, 8.938, 7.936], [10.06, 2.844, 10.567], [5.069, 9.499, 5.857], [2.34, 0.363, 18.568], [6.375, 2.005, 18.602], [0.737, 0.155, 15.638], [3.73, 9.118, 20.902], [4.848, 7.37, 21.191], [6.213, 0.367, 22.664], [2.465, 7.436, 18.45], [3.729, 5.624, 20.903], [4.846, 0.369, 21.189], [2.87, 4.754, 15.781], [0.367, 6.106, 16.827], [7.511, 9.112, 22.292], [3.73, 2.121, 20.901], [10.462, 7.406, 19.156], [8.981, 5.616, 20.903], [6.257, 2.113, 20.705], [8.656, 0.363, 22.714], [7.561, 3.658, 18.77], [8.93, 10.446, 17.579], [2.263, 9.117, 22.296], [1.264, 5.904, 18.578], [3.406, 3.871, 22.715], [5.426, 5.209, 16.928], [3.759, 2.816, 13.786], [8.655, 3.861, 22.713], [4.845, 3.872, 21.189], [8.66, 7.365, 22.72], [7.508, 2.112, 22.29], [3.84, 0.512, 17.139], [4.932, 0.411, 19.044], [10.484, 1.772, 16.978], [2.26, 2.119, 22.291], [3.944, 3.926, 17.247], [0.964, 3.87, 22.665], [8.982, 9.112, 20.902], [1.272, 9.015, 18.681], [5.074, 3.877, 19.083], [10.1, 7.364, 21.194], [10.096, 3.864, 21.19], [1.011, 9.108, 20.712], [7.511, 5.614, 22.292], [7.48, 0.345, 18.986], [6.243, 9.186, 18.483], [3.412, 7.372, 22.722], [1.281, 2.155, 18.532], [7.928, 8.754, 17.606], [7.718, 2.715, 13.768], [0.186, 9.334, 17.048], [6.259, 9.111, 20.708], [6.218, 7.365, 22.665], [2.166, 3.334, 14.697], [2.336, 4.029, 18.543], [6.214, 3.868, 22.663], [2.26, 5.62, 22.295], [5.468, 9.909, 16.725], [1.007, 2.113, 20.707], [10.316, 3.703, 18.911], [9.013, 3.378, 17.404], [6.258, 5.615, 20.707], [2.587, 10.069, 15.94], [1.008, 5.613, 20.709], [9.615, 4.218, 15.624], [0.734, 9.57, 13.818], [3.406, 0.371, 22.714], [8.98, 2.112, 20.899], [10.304, 0.348, 19.113], [0.969, 7.364, 22.67], [0.965, 0.369, 22.664], [7.811, 1.794, 16.979], [6.488, 5.49, 18.497], [5.607, 7.31, 18.962], [10.096, 0.364, 21.19], [4.148, 2.471, 11.688], [9.332, 8.164, 13.174], [8.976, 4.371, 13.286], [2.528, 2.237, 16.609], [8.323, 5.528, 17.312], [1.187, 1.519, 14.028], [5.076, 2.197, 16.974], [7.062, 0.903, 14.73], [1.031, 4.198, 13.153], [9.073, 0.005, 15.426]]}, "structure_after_r2SCAN": {"cell_angstrom": [10.5, 10.5, 28.0], "elements": "Si O O Si O O Si O O O O O O O O O O O Si Si O Si O O O O Si Si O O Si O O Si Si O Si O Si Si O O O O Si Si O O O O O O O Si Si O O O Si Si Si O O Si O O O Si O O O Si O Hf Hf O Hf O O O Hf O O Hf O O O O O O Hf Hf Hf O O O O Hf O Hf Hf O O Hf Hf O O Hf O Hf Hf O Hf O Hf O Hf O O O O O Hf O O Hf O O O Hf O O O O O O O O O O O Hf O Hf Pm Pm Pm O O O O Pm O O", "tags": "1101100101110010011011110110010001000101000001111001001000110110100010101112221221122122211212112222111212211222211211112211221211212112212211121111111111", "positions_angstrom": [[2.824, 9.326, 10.995], [3.494, 6.721, 9.766], [6.627, 9.704, 5.422], [9.629, 1.294, 10.639], [9.169, 5.892, 14.632], [6.718, 4.893, 7.615], [4.509, 2.993, 8.328], [5.863, 2.922, 9.207], [7.6, 8.615, 7.713], [10.331, 0.572, 11.897], [5.42, 6.117, 11.472], [6.756, 9.667, 10.046], [5.556, 5.339, 5.278], [1.045, 4.351, 5.939], [3.912, 9.857, 9.917], [8.348, 3.036, 8.279], [1.243, 9.675, 5.552], [7.385, 4.64, 10.269], [1.342, 5.354, 12.016], [0.204, 8.68, 6.329], [3.536, 8.145, 11.823], [7.065, 0.005, 11.427], [2.552, 0.115, 11.995], [1.37, 9.012, 10.336], [4.457, 6.346, 7.398], [8.052, 1.203, 10.842], [3.897, 6.633, 11.337], [7.862, 9.688, 6.498], [9.864, 2.401, 6.242], [1.102, 4.848, 10.453], [4.021, 10.445, 8.438], [7.293, 3.114, 5.83], [2.915, 6.08, 5.305], [1.046, 3.31, 9.922], [3.371, 5.82, 8.46], [4.822, 3.277, 6.749], [7.117, 3.914, 8.859], [9.209, 8.652, 9.947], [1.555, 5.878, 6.194], [6.99, 6.072, 11.004], [3.652, 4.265, 8.878], [3.831, 10.454, 5.318], [1.917, 5.953, 7.776], [3.85, 1.557, 8.528], [6.113, 4.17, 6.277], [1.087, 0.194, 12.781], [7.124, 7.109, 9.779], [0.376, 6.558, 12.345], [5.788, 0.71, 12.106], [1.891, 1.73, 6.171], [5.171, 9.845, 7.456], [2.213, 2.454, 10.575], [8.015, 0.734, 6.987], [0.844, 2.901, 6.675], [9.744, 5.141, 15.922], [9.223, 9.119, 5.82], [2.683, 10.059, 7.602], [0.941, 3.118, 8.289], [0.068, 9.384, 9.431], [7.678, 8.54, 9.342], [2.395, 0.167, 6.116], [2.97, 5.578, 12.117], [7.792, 9.601, 12.56], [8.362, 2.306, 6.808], [10.242, 0.48, 9.37], [4.749, 7.971, 5.399], [0.517, 7.113, 5.937], [4.431, 6.442, 5.784], [7.96, 6.18, 12.251], [0.293, 8.938, 7.936], [10.072, 2.844, 10.572], [5.069, 9.499, 5.857], [2.616, -0.639, 18.039], [6.716, 1.082, 18.253], [1.251, -0.503, 15.425], [4.072, 8.163, 20.541], [5.189, 6.414, 20.829], [6.554, -0.589, 22.302], [2.805, 6.511, 18.158], [4.07, 4.668, 20.541], [5.187, -0.587, 20.827], [2.644, 4.113, 16.215], [0.598, 5.644, 16.538], [7.852, 8.157, 21.93], [4.072, 1.165, 20.539], [10.796, 6.438, 18.809], [9.322, 4.66, 20.541], [6.598, 1.157, 20.343], [8.996, -0.593, 22.352], [7.901, 2.751, 18.432], [9.241, 9.539, 17.156], [2.604, 8.161, 21.934], [1.673, 4.93, 18.137], [3.748, 2.915, 22.353], [5.621, 4.259, 16.576], [3.514, 2.803, 13.805], [8.996, 2.906, 22.351], [5.186, 2.916, 20.827], [9.001, 6.409, 22.358], [7.849, 1.156, 21.928], [4.219, -0.423, 16.748], [5.267, -0.502, 18.674], [10.742, 0.924, 16.695], [2.601, 1.163, 21.929], [4.185, 2.947, 16.996], [1.305, 2.914, 22.303], [9.323, 8.157, 20.54], [1.495, 8.017, 18.31], [5.404, 2.886, 18.697], [10.44, 6.409, 20.833], [10.436, 2.908, 20.828], [1.352, 8.152, 20.35], [7.852, 4.658, 21.93], [7.812, -0.582, 18.58], [6.597, 8.233, 18.126], [3.753, 6.416, 22.36], [1.624, 1.234, 18.246], [8.29, 7.81, 17.232], [8.029, 2.404, 13.794], [0.569, 8.522, 16.555], [6.6, 8.155, 20.346], [6.56, 6.409, 22.303], [1.838, 3.105, 14.72], [2.743, 2.978, 18.49], [6.555, 2.912, 22.301], [2.601, 4.664, 21.933], [5.757, 8.883, 16.4], [1.348, 1.157, 20.345], [10.675, 2.845, 18.515], [9.344, 2.55, 17.057], [6.599, 4.659, 20.345], [3.078, 9.432, 15.266], [1.349, 4.657, 20.347], [10.22, 3.561, 15.367], [0.862, 9.264, 13.479], [3.747, -0.585, 22.352], [9.321, 1.156, 20.537], [10.616, -0.67, 18.738], [1.31, 6.408, 22.308], [1.306, -0.587, 22.303], [8.134, 0.954, 16.644], [6.746, 4.536, 18.125], [5.943, 6.359, 18.591], [10.437, -0.592, 20.828], [4.006, 2.098, 11.858], [9.342, 7.91, 13.419], [9.066, 4.148, 13.066], [2.759, 1.404, 16.393], [8.581, 4.612, 16.958], [1.198, 1.215, 14.024], [5.419, 1.246, 16.533], [7.341, 0.495, 14.502], [1.009, 4.116, 13.069], [9.213, -0.872, 15.055]]}, "notes_on_the_results": {"known_limit": "Where our DFT code holds a lanthanide's 4f shell in the core, it uses pslibrary's PAW files with an added f projector. That projector was set by agreement with VASP, so a repeat in VASP isn't wholly independent. "}, "run_times": ["melt and quench of 2 cells with the learned potential PET-MAD, 64 runs (154 atoms): 2,827 to 5,290 s each on 4 vCPUs (AMD EPYC).", "r²SCAN relaxation in our DFT code, 128 runs (154 atoms): 116 to 854 s each on 16 vCPUs (AMD EPYC, Intel Xeon).", "HSE06 single point in our DFT code, 4 runs (154 atoms): 492 to 603 s each on 16 vCPUs (AMD EPYC)."]}